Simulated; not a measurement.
{"formula": "CaLaAuTe3", "space_group": "C2/m", "property": "relaxed structure and formation energy", "method": {"name": "r²SCAN+rVV10", "program": "our DFT code"}, "notes": ["A learned potential took the relaxation's first steps, and DFT finished it. No distortion of lower symmetry was looked for, except any that an order of spins or orbitals brings, so the crystal may be unstable against one.", "The values with spin–orbit coupling rest on a further run, with no atom moved. All the others leave it out. In our tests on six compounds, our DFT code and VASP differed by 0.01 eV per atom on average in the coupling's effect on the formation energy.", "The hull is built from a list of measured and predicted phases of these elements, in the same method. Most of those were relaxed by a learned potential and then loosely by DFT, which in a few left the potential's cell as it was.", "In our tests the cohesive energies of 22 transition metals missed by 0.4 eV per atom on average, and a compound carries its elements' errors in proportion.", "A label such as Te1 counts that element's sites, in the structure's order.", "Our list of phases has no other structure of this formula, so none was compared.", "Its two gaps alone don't show whether spin–orbit coupling has inverted the bands.", "Without spin–orbit coupling, a narrow gap in r²SCAN+rVV10 of a compound of Sb, Te, Hg or Tl can be too wide as well as too narrow."], "caution": "Some of these results are doubtful; see the notes after them.", "values": {"formation_energy_eV_per_atom": -1.33, "energy_above_hull_meV_per_atom": 133, "cohesive_energy_eV_per_atom": 4.29, "band_gap_eV": 0.19, "gap_is_direct": true, "least_direct_gap_eV": 0.19, "density_g_per_cm3": 6.63, "volume_Å3_per_atom": 31.65, "magnetic_order": "none", "formation_energy_with_spin_orbit_eV_per_atom": -1.318, "band_gap_with_spin_orbit_eV": 0.09, "least_direct_gap_with_spin_orbit_eV": 0.09, "dimensions_of_bonding": 3, "is_polar": false, "nearest_neighbours_Å": {"Au–Te": 2.7, "Ca–Te": 3.16, "La–Te": 3.18}, "neighbours": {"Ca": "6 Te (2 at 3.16, 2 at 3.22 and 2 at 3.26 Å) [CaTe₆ trigonal prism]", "La": "6 Te at 3.18 to 3.30 Å and 2 Au at 3.45 Å [LaTe₆ octahedron, angles 83 to 98°]", "Au": "4 Te (1 at 2.70, 2 at 2.91 and 1 at 2.92 Å) and 2 La at 3.45 Å [AuTe₄ tetrahedron, angles 95 to 120°]", "Te1": "4 Au at 2.91 Å and 2 La at 3.24 Å", "Te2": "2 Au at 2.92 Å and 4 Ca at 3.16 Å", "Te3": "1 Au at 2.70 Å, 2 La at 3.20 Å and 2 Ca at 3.26 Å", "Te4": "3 La (2 at 3.18 and 1 at 3.30 Å) and 2 Ca at 3.22 Å"}, "shortest_distances_of_other_pairs_Å": {"Ca–Au": 3.73, "Au–Au": 3.89}, "lowest_mixture_of_other_formulas": [{"formula": "LaTe2", "space_group": "P4bm", "share_of_atoms": 0.5, "formation_energy_eV_per_atom": -1.642, "structure_is_from": "the Materials Project"}, {"formula": "CaTe", "space_group": "Fm-3m", "share_of_atoms": 0.333, "formation_energy_eV_per_atom": -1.927, "structure_is_from": "the Materials Project"}, {"formula": "Au", "share_of_atoms": 0.167}], "energy_above_that_mixture_meV_per_atom": 133}, "structure": {"cell": {"a": 20.65, "b": 4.329, "c": 8.707, "beta": 102.58}, "sites": [["Ca", "4i", 0.1141, 0, 0.5655], ["La", "4i", 0.1607, 0, 0.0903], ["Au", "4i", 0.4476, 0, 0.7852], ["Te", "2a", 0, 0, 0], ["Te", "2d", 0, 0.5, 0.5], ["Te", "4i", 0.3189, 0, 0.6322], ["Te", "4i", 0.3246, 0, 0.1679]], "relaxed_in": "r²SCAN+rVV10", "before_relaxation": {"source": "a calculated one from the Open Quantum Materials Database", "space_group": "C2/m", "cell": {"a": 20.678, "b": 4.344, "c": 8.774, "beta": 102.42}, "sites": [["Ca", "4i", 0.1146, 0, 0.5708], ["La", "4i", 0.1612, 0, 0.0948], ["Au", "4i", 0.4474, 0, 0.7843], ["Te", "2a", 0, 0, 0], ["Te", "2d", 0, 0.5, 0.5], ["Te", "4i", 0.3177, 0, 0.6277], ["Te", "4i", 0.325, 0, 0.1628]]}}, "notes_on_the_results": {"notes": ["With a gap as narrow as this crystal's, r²SCAN+rVV10 can put the wrong valley lowest, as it does in Ge.", "Through its 6 Te, Ca shares faces with 2 Ca, edges with 1 Ca, 2 La and 2 Au, and corners with 2 Ca (Ca–Te–Ca 180°), 6 La and 2 Au. Through its 6 Te, La shares edges with 2 Ca, 4 La and 2 Au, and corners with 6 Ca, 1 La (La–Te–La 180°) and 2 Au. Through its 4 Te, Au shares edges with 2 Ca, 2 La and 1 Au, and corners with 2 Ca, 2 La and 5 Au (Au–Te–Au 96 to 180°).", "The formation energy is relative to fcc Ca, double hcp La, fcc Au and trigonal Te.", "No moments survive from a start with parallel spins.", "The band gap is direct, at Γ."], "on_the_method": {"known_error": "On compounds with a large volume per atom in our tests, it missed measured formation enthalpies by 0.06 eV per atom and volumes by 1.7% on average. Its competing phases and elements may have used any of our builds. Put on one zero, their energies agreed within 0.13 meV per atom in nine of ten, but about one magnetic run in fifty ended in another state."}}, "run_times": {"relaxation_and_ground_state": ["The learned potential PET-MAD, first guess at the structure, which DFT may not use (12 atoms): 14 s on 4 vCPUs (Intel Xeon).", "Our DFT code, r²SCAN+rVV10 single point, 4 runs (12 atoms, 36 k-points): from 14 s (light settings) to 45 s (spin-polarised) on 4 vCPUs (Intel Xeon), summing to 1.8 min.", "Our DFT code, r²SCAN+rVV10 single point, 2 runs (12 atoms, 120 k-points): 10 to 12 s each on 16 vCPUs (Intel Xeon).", "Our DFT code, r²SCAN+rVV10 relaxation (12 atoms, 60 k-points, 6 steps): 31 s on 16 vCPUs (Intel Xeon).", "Our DFT code, r²SCAN+rVV10 single point with band energies, 2 runs (12 atoms, 80 k-points): 14 s (bands at 5 k-points) and 33 s (bands at 130 k-points) on 16 vCPUs (Intel Xeon).", "Our DFT code, r²SCAN+rVV10+SOC single point with band energies, 2 runs (12 atoms, 36 k-points): 16 s (with a search for the band edges over many further k-points) and 42 s (bands at 11 k-points) on 16 vCPUs (Intel Xeon).", "Together these used 50 vCPU-minutes."]}}